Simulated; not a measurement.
{"formula": "Mg2Au2Zn", "space_group": "P4/mbm", "property": "Bader charges", "method": {"name": "r²SCAN, with Bader's analysis of the density", "program": "our DFT code", "known_error": "In our tests on over 100 crystals, our DFT code's and VASP's mean charges of an element differed by 0.01 e in the median, and by about 0.3 e at most, in perchlorates, where our DFT code's match a calculation with all the electrons."}, "notes": ["A Bader charge is not an oxidation state: in a salt it's usually smaller, and in an alloy it also counts how the atoms share the space.", "Our own script averages the atoms' charges, and gives any maximum of the density on a bond between two like atoms of a non-metal or metalloid to those atoms.", "Electrons between the atoms, as in an electride, count as an atom's unless the density has a maximum there.", "The values leave out spin–orbit coupling."], "structure": {"cell": {"a": 7.045, "c": 3.69}, "sites": [["Mg", "4g", 0.1561, 0.6561, 0], ["Au", "4h", 0.3534, 0.8534, 0.5], ["Zn", "2b", 0, 0, 0.5]], "relaxed_in": "r²SCAN", "starting_structure": "a calculated one from the Alexandria database"}, "values": {"mean_charges_e": {"Mg": 1.6, "Au": -1.7, "Zn": 0.19}, "mean_basin_volumes_Å3": {"Mg": 6.1, "Au": 30.6, "Zn": 18.0}}, "ground_state": {"method": "r²SCAN", "program": "our DFT code", "energy_above_hull_meV_per_atom": 63, "magnetic_order": "none"}, "run_times": {"this_property": ["Our DFT code, r²SCAN single point with Bader charges (10 atoms, 450 k-points): 17 s on 4 vCPUs (AMD EPYC)."]}}